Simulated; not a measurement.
{"formula": "ZnInGaO4", "crystal": "ordered InGaZnO4", "space_group": "R3m", "property": "how much a point defect lowers the lattice thermal conductivity", "of": {"defect": "Fe on In's site", "site": "3a (0, 0, 0.2153)", "charge": 1, "unpaired_electrons": 4, "guest's_distance_from_that_site_in_r²SCAN_Å": 0.04, "masses_amu": {"Fe": 55.8, "In": 114.8}, "1e20_per_cm3_as_percent_of_the_atoms": 0.12}, "series": ["Defects on In's site in ordered InGaZnO4, at a charge of +1, as scatterers of heat", "Fe on In's site in ordered InGaZnO4, at each charge, as a scatterer of heat", "Fe on In's site in different crystals, at a charge of +1, as a scatterer of heat"], "method": {"programs": "VASP 6.6.1 for the forces, phono3py 4.13 for three-phonon scattering and the Boltzmann equation, FourPhonon 1.3 for four-phonon scattering, and our own scripts for the sum over the three lowest branches, isotope scattering (by Tamura's formula), relaxations, force constants and T-matrix", "steps": ["The defect's spin and starting structure were taken from a separate search of ours in VASP, among several structures.", "It was relaxed in r²SCAN in supercells of 63 and 175 sites, and from r²SCAN's structure in HSE06 and in PBEsol in 63, each at that method's own lattice constants, in a uniform background charge, with its spin held. Its distances and stretching constants are given for the large supercell in r²SCAN, and for the small one in the other two. ", "In each of those, force constants were calculated for the guest and its first neighbours, and for any far-moved or spin-bearing atoms and their neighbours, by moves of ±0.02 Å, with symmetry used for equivalent atoms. In r²SCAN's small supercell that was done for the nearest 14 atoms, out to about the second neighbours, and every method takes the outer ones' part from there. HSE06 and PBEsol take the change from the small supercell to the large one from r²SCAN. Further out, to about 9 Å, the change in the force constants comes from the defect's strain and the pure crystal's third-order constants.", "Each phonon's rate of scattering is the T-matrix's, which holds to all orders for one defect in an endless crystal (after Mingo and others, 2010). It's averaged over the defect's orientations, multiplied by the concentration, and added to the phonon's other rates. A rate that is given for a frequency is a weighted mean over the phonons within about 12% of it, each scaled to it as the fourth power (or within about 20% and as the square, for the pure crystal's). So near a sharp resonance it can be far from the rate at that very frequency. Mass and bonds interfere, so their separate parts don't add up to the whole. A resonance here is a frequency at which one scattering channel's phase shift rises through an odd multiple of π/2, where that channel scatters as strongly as it can. It may be sharp or very broad, and is counted only if the shift goes on by at least 0.1π before it falls back. The shifts are found with the crystal's spectrum smoothed over about 0.2% of its highest frequency, so a resonance that needs a sharper feature of that spectrum, such as a flat band's edge, isn't counted. In 200 tests on coarser grids of frequencies and wavevectors, 96% gave the same result within 3%. In the others the lowest resonance moved by up to 60%, or was found on only one grid.", "The pure crystal was relaxed in each method, at 0 K and with no thermal expansion. HSE06's was relaxed in r²SCAN with the hybrid's change in the forces and stress added, as found in a supercell of 63 atoms.", "Its harmonic force constants come from moving each atom by ±0.02 Å, in r²SCAN in a supercell of 224 atoms. HSE06's and PBEsol's are those, plus the method's own difference from r²SCAN in 63 atoms. Each supercell has one k-point, away from Γ, and a cutoff of 420 eV. The dipoles' long-range part has VASP's Born charges in PBEsol, and the electronic permittivity in r²SCAN from our DFT code. It's multiplied by 1.07 in HSE06 and 0.89 in PBEsol, as fitted to their distant force constants.", "Its third- and fourth-order constants were fitted to the forces in small, randomly shaken supercells, in r²SCAN and in PBEsol. HSE06 has no fit of its own. It takes r²SCAN's, with the third order multiplied by 0.97, the ratio of the two methods' cubic forces in one shaken supercell.", "The conductivity is the lattice's alone, with three-phonon, four-phonon and natural isotope scattering, and is a mean over directions unless one is named. Relaxation times were summed over a mesh of 4,761 wavevectors, except in the three lowest branches, which our own script summed over 6,000 distinct ones that crowd towards Γ. There the three- and four-phonon rates are interpolated, with the three-phonon ones near Γ calculated on meshes two and four times as fine. For longer waves than were calculated, both are taken to fall as the square of the frequency. What the full solution of the Boltzmann equation adds to the relaxation times' result was taken from a mesh of 729 wavevectors, and the tunnelling between branches was added."], "known_error": "This method missed our pass mark against measurements at 300 K. For 11 impurities that give few free carriers, r²SCAN's added thermal resistivity is typically off by a factor of 1.6, either way, where the mark was 1.5. The worst three are off by 2.5 to 3, and the conductivity itself typically by 22%. Of 21 pairs of their samples that differ clearly, 15 are in the right order. A twelfth impurity gave no result. No oxide is in that check. It's much worse for dopants that give free carriers. For five in Si, 3C-SiC and GaN, the measured added resistivity is typically four times r²SCAN's, and can be far more, probably because the carriers' own scattering is left out. So these values aren't those of a crystal with that many free carriers. The change in the force constants is cut off beyond the nearest atoms, in every method alike. Against r²SCAN's own forces for a frozen sound wave, on ten dopants, that put the bonds' part of the scattering off by about 10% in the middle of the acoustic band, and by a typical factor of 1.5 (2.7 at worst) at the lowest frequencies tested, either way. Against published calculations of 12 defects, r²SCAN's added resistivity is within 40% for nine. For three shallow dopants it's about two to four times smaller than theirs, which we haven't explained."}, "results": {"r²SCAN": {"mean_conductivity_at_300_K_without_free_carriers_W_per_m_K": {"pure": 24.6, "1e17 per cm³": 24.6, "1e18 per cm³": 24.6, "1e19 per cm³": 24.0, "1e20 per cm³": 20.6, "1e21 per cm³": 12.2}, "defects_per_cm3_that_lower_it_by": {"a tenth": 5.1e+19, "half": 9.6e+20}, "with_1e20_defects_per_cm3": {"fall_at_300_K_percent": 16, "added_thermal_resistivity_at_300_K_m_K_per_kW": 8.0, "conductivity_at_300_K_with_part_of_the_scattering_W_per_m_K": {"the change of mass alone": 23.7, "the change of the bonds alone": 20.9}, "other_conductivities_W_per_m_K": {"across c, at 300 K": {"pure": 27.8, "with_defects": 22.8}, "along c, at 300 K": {"pure": 18.2, "with_defects": 16.0}, "at 200 K": {"pure": 43.5, "with_defects": 33.1}, "at 400 K": {"pure": 17.2, "with_defects": 15.1}, "at 600 K": {"pure": 10.6, "with_defects": 9.74}, "with boundaries that limit free paths to 20 nm, at 300 K": {"pure": 5.76, "with_defects": 5.03}, "with boundaries that limit free paths to 100 nm, at 300 K": {"pure": 10.4, "with_defects": 8.46}, "with boundaries that limit free paths to 1000 nm, at 300 K": {"pure": 17.0, "with_defects": 13.5}}, "below_which_half_of_the_heat_is_carried_by_relaxation_times_at_300_K": {"frequency_THz": {"pure": 1.7}, "free_path_nm": {"pure": 180}}, "mean_scattering_rates_of_phonons_at_300_K_per_ns": {"0.5 THz": {"by_the_defects": 0.041, "by_their_mass_alone": 0.0041, "by_their_bonds_alone": 0.037, "in_the_pure_crystal": 1.8}, "1 THz": {"by_the_defects": 0.65, "by_their_mass_alone": 0.063, "by_their_bonds_alone": 0.59, "in_the_pure_crystal": 8.0}, "1.5 THz": {"by_the_defects": 3.4, "by_their_mass_alone": 0.32, "by_their_bonds_alone": 3.2, "in_the_pure_crystal": 21}, "2 THz": {"by_the_defects": 11, "by_their_mass_alone": 0.74, "by_their_bonds_alone": 10, "in_the_pure_crystal": 37}, "3 THz": {"by_the_defects": 46, "by_their_mass_alone": 12, "by_their_bonds_alone": 50, "in_the_pure_crystal": 130}, "4 THz": {"by_the_defects": 70, "by_their_mass_alone": 14, "by_their_bonds_alone": 74, "in_the_pure_crystal": 170}}}, "lowest_resonance": {"frequency_THz": 2.5}, "the_guest's_neighbours": [{"to": "2 O", "distance_Å": 1.92, "stretching_constant_eV_per_Å2": 4.7}, {"to": "2 O", "distance_Å": 1.95, "stretching_constant_eV_per_Å2": 3.4}, {"to": "1 O", "distance_Å": 2.1, "stretching_constant_eV_per_Å2": 0.6}, {"to": "1 O", "distance_Å": 2.18, "stretching_constant_eV_per_Å2": -0.4}], "In's_neighbours_in_the_pure_crystal": [{"to": "6 O", "distance_Å": 2.19}], "principal_stiffnesses_against_moving_that_atom_alone_eV_per_Å2": {"Fe": [9.9, 18.6, 21.0], "In in the pure crystal": [10.3, 19.5, 19.5]}}, "HSE06": {"mean_conductivity_at_300_K_without_free_carriers_W_per_m_K": {"pure": 25.5, "1e17 per cm³": 25.5, "1e18 per cm³": 25.4, "1e19 per cm³": 25.0, "1e20 per cm³": 21.9, "1e21 per cm³": 13.7}, "defects_per_cm3_that_lower_it_by": {"a tenth": 6.2e+19, "half": "over 1e21"}, "with_1e20_defects_per_cm3": {"fall_at_300_K_percent": 14, "added_thermal_resistivity_at_300_K_m_K_per_kW": 6.5, "conductivity_at_300_K_with_part_of_the_scattering_W_per_m_K": {"the change of mass alone": 24.5, "the change of the bonds alone": 22.2}, "other_conductivities_W_per_m_K": {"across c, at 300 K": {"pure": 28.7, "with_defects": 24.3}, "along c, at 300 K": {"pure": 19.1, "with_defects": 17.1}, "at 200 K": {"pure": 44.8, "with_defects": 35.4}, "at 400 K": {"pure": 17.8, "with_defects": 15.8}, "at 600 K": {"pure": 11.0, "with_defects": 10.2}, "with boundaries that limit free paths to 20 nm, at 300 K": {"pure": 5.88, "with_defects": 5.17}, "with boundaries that limit free paths to 100 nm, at 300 K": {"pure": 10.7, "with_defects": 8.85}, "with boundaries that limit free paths to 1000 nm, at 300 K": {"pure": 17.4, "with_defects": 14.3}}, "below_which_half_of_the_heat_is_carried_by_relaxation_times_at_300_K": {"frequency_THz": {"pure": 1.7}, "free_path_nm": {"pure": 180}}, "mean_scattering_rates_of_phonons_at_300_K_per_ns": {"0.5 THz": {"by_the_defects": 0.024, "by_their_mass_alone": 0.0039, "by_their_bonds_alone": 0.02, "in_the_pure_crystal": 1.7}, "1 THz": {"by_the_defects": 0.37, "by_their_mass_alone": 0.06, "by_their_bonds_alone": 0.31, "in_the_pure_crystal": 8.2}, "1.5 THz": {"by_the_defects": 1.9, "by_their_mass_alone": 0.32, "by_their_bonds_alone": 1.7, "in_the_pure_crystal": 20}, "2 THz": {"by_the_defects": 5.3, "by_their_mass_alone": 0.75, "by_their_bonds_alone": 4.8, "in_the_pure_crystal": 35}, "3 THz": {"by_the_defects": 50, "by_their_mass_alone": 11, "by_their_bonds_alone": 53, "in_the_pure_crystal": 120}, "4 THz": {"by_the_defects": 71, "by_their_mass_alone": 13, "by_their_bonds_alone": 68, "in_the_pure_crystal": 170}}}, "lowest_resonance": {"frequency_THz": 3.5}, "the_guest's_neighbours": [{"to": "1 O", "distance_Å": 1.93, "stretching_constant_eV_per_Å2": 4.1}, {"to": "2 O", "distance_Å": 1.94, "stretching_constant_eV_per_Å2": 3.7}, {"to": "1 O"}, {"to": "1 O", "distance_Å": 2.11, "stretching_constant_eV_per_Å2": 0.3}, {"to": "1 O", "distance_Å": 2.15, "stretching_constant_eV_per_Å2": -0.3}], "In's_neighbours_in_the_pure_crystal": [{"to": "6 O", "distance_Å": 2.19, "stretching_constant_eV_per_Å2": 4.1}], "principal_stiffnesses_against_moving_that_atom_alone_eV_per_Å2": {"Fe": [10.6, 18.6, 21.0], "In in the pure crystal": [10.3, 19.5, 19.5]}}, "PBEsol": {"mean_conductivity_at_300_K_without_free_carriers_W_per_m_K": {"pure": 23.3, "1e17 per cm³": 23.3, "1e18 per cm³": 23.2, "1e19 per cm³": 22.4, "1e20 per cm³": 17.8, "1e21 per cm³": 9.51}, "defects_per_cm3_that_lower_it_by": {"a tenth": 2.9e+19, "half": 5.4e+20}, "with_1e20_defects_per_cm3": {"fall_at_300_K_percent": 24, "added_thermal_resistivity_at_300_K_m_K_per_kW": 13, "conductivity_at_300_K_with_part_of_the_scattering_W_per_m_K": {"the change of mass alone": 22.4, "the change of the bonds alone": 18.0}, "other_conductivities_W_per_m_K": {"across c, at 300 K": {"pure": 26.2, "with_defects": 19.6}, "along c, at 300 K": {"pure": 17.5, "with_defects": 14.2}, "at 200 K": {"pure": 41.0, "with_defects": 27.6}, "at 400 K": {"pure": 16.3, "with_defects": 13.3}, "at 600 K": {"pure": 10.2, "with_defects": 8.88}, "with boundaries that limit free paths to 20 nm, at 300 K": {"pure": 5.48, "with_defects": 4.65}, "with boundaries that limit free paths to 100 nm, at 300 K": {"pure": 9.81, "with_defects": 7.47}, "with boundaries that limit free paths to 1000 nm, at 300 K": {"pure": 16.0, "with_defects": 11.5}}, "below_which_half_of_the_heat_is_carried_by_relaxation_times_at_300_K": {"frequency_THz": {"pure": 1.6}, "free_path_nm": {"pure": 190}}, "mean_scattering_rates_of_phonons_at_300_K_per_ns": {"0.5 THz": {"by_the_defects": 0.1, "by_their_mass_alone": 0.0045, "by_their_bonds_alone": 0.099, "in_the_pure_crystal": 1.9}, "1 THz": {"by_the_defects": 1.8, "by_their_mass_alone": 0.069, "by_their_bonds_alone": 1.8, "in_the_pure_crystal": 8.4}, "1.5 THz": {"by_the_defects": 12, "by_their_mass_alone": 0.35, "by_their_bonds_alone": 12, "in_the_pure_crystal": 22}, "2 THz": {"by_the_defects": 65, "by_their_mass_alone": 0.82, "by_their_bonds_alone": 68, "in_the_pure_crystal": 40}, "3 THz": {"by_the_defects": 57, "by_their_mass_alone": 11, "by_their_bonds_alone": 48, "in_the_pure_crystal": 120}, "4 THz": {"by_the_defects": 69, "by_their_mass_alone": 17, "by_their_bonds_alone": 73, "in_the_pure_crystal": 190}}}, "lowest_resonance": {"frequency_THz": 2.1}, "the_guest's_neighbours": [{"to": "1 O", "distance_Å": 1.9, "stretching_constant_eV_per_Å2": 5.1}, {"to": "1 O"}, {"to": "1 O", "distance_Å": 1.93, "stretching_constant_eV_per_Å2": 3.5}, {"to": "1 O"}, {"to": "1 O", "distance_Å": 2.11, "stretching_constant_eV_per_Å2": 0.3}, {"to": "1 O", "distance_Å": 2.2, "stretching_constant_eV_per_Å2": -0.6}], "In's_neighbours_in_the_pure_crystal": [{"to": "6 O", "distance_Å": 2.19, "stretching_constant_eV_per_Å2": 4.1}], "principal_stiffnesses_against_moving_that_atom_alone_eV_per_Å2": {"Fe": [8.7, 18.3, 21.2], "In in the pure crystal": [9.7, 18.4, 18.4]}}}, "structure": {"host": {"cell_in_Å": {"r²SCAN": {"a": 3.317, "c": 25.809}, "HSE06": {"a": 3.313, "c": 25.837}, "PBEsol": {"a": 3.317, "c": 25.791}}, "sites_in_r²SCAN": [["Zn", "3a", 0.0, 0.0, -0.0004], ["In", "3a", 0.0, 0.0, 0.2153], ["Ga", "3a", 0.0, 0.0, 0.4313], ["O", "3a", 0.0, 0.0, 0.0973], ["O", "3a", 0.0, 0.0, 0.3548], ["O", "3a", 0.0, 0.0, 0.507], ["O", "3a", 0.0, 0.0, 0.9232]], "starting_structure": "a calculated one from the Materials Project"}, "the_guest's_place_in_r²SCAN_as_fractions_of_the_cell": [0.997, 0.003, 0.216], "nearby_atoms_in_r²SCAN_in_Å_from_the_guest_with_x_along_a_and_y_in_the_plane_of_a_and_b": [["Fe", 0.0, 0.0, 0.0], ["O", 0.02, -1.66, 0.98], ["O", 1.44, 0.8, 0.98], ["O", -1.43, -0.83, -1.04], ["O", 0.01, 1.65, -1.04], ["O", -1.58, 0.92, 1.03], ["O", 1.62, -0.93, -1.12], ["O", 0.04, -0.02, -3.19], ["In", -1.63, -2.84, -0.05], ["In", 1.65, 2.83, -0.05], ["In", -1.65, 2.83, -0.01], ["In", -3.28, 0.01, -0.01], ["In", 1.69, -2.85, -0.07], ["In", 3.31, -0.04, -0.07]]}, "notes": {"on all the methods": ["These values are for this defect alone, spread at random, with no clusters or precipitates. The higher concentrations may be far more than the crystal can dissolve.", "A charged defect comes with free carriers or with other defects that balance its charge, and their own scattering is left out, as is any heat that carriers conduct. For a shallow dopant, the free carriers can scatter more than the dopant does.", "The charge's pull on the ions is included only within the supercell. In 16 tests in r²SCAN, carrying it on to 11 Å by Coulomb's law typically raised the added resistivity by about 10% (from −4 to +21%), so it's probably a little low here, unless other charges screen that pull. The rates at the lowest frequencies typically rose by half, and at most nearly threefold, while some others fell. In 56 more tests it moved the lowest resonance by over 10% in about a tenth, and at most by a factor of two.", "Scattering by the defect's spin, or by its hopping between equivalent distortions, is left out.", "In r²SCAN the defect has less symmetry in the small supercell than in the large one. So where HSE06 and PBEsol split neighbours or stiffnesses that are alike in r²SCAN, that's probably their small supercell's doing.", "Spin–orbit coupling is left out.", "In r²SCAN, the added resistivity at 1e20 per cm³ changes by 0.19% without the finest mesh of wavevectors, by relaxation times, and by 39% if the second neighbours' own force constants come from the strain alone. So the change in the bonds reaches far, and some of it probably lies beyond the atoms that were moved.", "The real material's atoms are disordered, which scatters phonons strongly. This ordered model conducts much better, so a defect lowers its conductivity by a larger share.", "The pure crystal's own force constants and scattering rates were calculated once beforehand, in 1,491 core-hours, which the runs below leave out.", "VASP prints its BRMIX warning once in a charged cell's first, rough run, since that starts from neutral atoms' density. That one is harmless."]}, "run_times": ["r²SCAN relaxation in VASP, 2 runs (63 atoms): 618 to 1,519 s each on 16 vCPUs (Intel Xeon).", "r²SCAN force constants in VASP, 7 runs (63 atoms): 1,885 to 5,483 s each on 16 vCPUs (AMD EPYC, Intel Xeon).", "the change in the force constants, and the supercell's stability, 4 runs: 1 to 3 s each on 4 vCPUs (AMD EPYC, Intel Xeon).", "r²SCAN relaxation in VASP, 2 runs (175 atoms): 1,689 to 3,715 s each on 32 vCPUs (AMD EPYC, Intel Xeon).", "r²SCAN force constants in VASP, 5 runs (175 atoms): 5,149 to 7,947 s each on 32 vCPUs (AMD EPYC, Intel Xeon).", "the T-matrix, and the Boltzmann equation in phono3py, 3 runs: 191 to 220 s each on 16 vCPUs (Intel Xeon).", "the scattering's phase shifts, for any resonances, 3 runs: 58 to 89 s each on 16 vCPUs (AMD EPYC).", "HSE06 relaxation in VASP (63 atoms): 1,616 s on 32 vCPUs (AMD EPYC).", "HSE06 single point, with the orbitals' phases, in VASP (63 atoms): 448 s on 32 vCPUs (AMD EPYC).", "HSE06 force constants in VASP, 7 runs (63 atoms): 2,062 to 3,561 s each on 32 vCPUs (AMD EPYC, Intel Xeon).", "PBEsol relaxation in VASP (63 atoms): 367 s on 16 vCPUs (Intel Xeon).", "PBEsol force constants in VASP, 2 runs (63 atoms): 1,059 to 2,586 s each on 16 vCPUs (AMD EPYC, Intel Xeon)."]}